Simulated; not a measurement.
{"formula": "Cs2RbMnH6", "space_group": "I4/mmm", "property": "effective masses", "method": {"name": "r²SCAN without spin–orbit coupling or phonons, as the bare bands' conductivity masses, averaged over each edge's carriers at 300 K", "program": "The DFT code and BoltzTraP2 26.3.1", "known_error": "Our tests don't cover masses that fail their checks, or that are from a gap under 0.1 eV."}, "notes": ["Carrier masses, by BoltzTraP2 on the DFT code's bands in r²SCAN without spin–orbit coupling, whose gap is 0.07 eV. They are averaged over the carriers in all of a band edge's valleys at 300 K, with one relaxation time. The figures in these notes are only a guide, and aren't given as values.", "The remaining notes are on the crystal's structure and ground state.", "r²SCAN can choose the wrong magnetic order, or give one to a crystal that really has none."], "caution": "Some of these results are doubtful; see the notes after them.", "structure": {"cell": {"a": 6.305, "c": 9.639}, "sites": [["Cs", "4d", 0, 0.5, 0.25], ["Rb", "2a", 0, 0, 0], ["Mn", "2b", 0, 0, 0.5], ["H", "4e", 0, 0, 0.2942], ["H", "8h", 0.3091, 0.3091, 0]], "relaxed_in": "r²SCAN", "starting_structure": "a calculated one from the Alexandria database"}, "values": {"electron_mass_mₑ": null, "hole_mass_mₑ": null}, "ground_state": {"method": "r²SCAN", "program": "dft", "energy_above_hull_meV_per_atom": 29, "magnetic_order": "antiferromagnetic"}, "notes_on_the_results": {"notes": ["Electrons: 0.54 mₑ in the ab plane and 10.9 along c, with a harmonic mean of 0.80. Their density-of-states mass, with all bands and valleys, is 1.16 mₑ. At the edge's own wavevector, the next band of its spin lies 0.95 eV higher. Among the states within 0.1 eV of the edge, that vertical distance falls to about 0.72 eV.", "Holes: 2.07 mₑ in the ab plane and 0.45 along c, with a harmonic mean of 0.94. Their density-of-states mass, with all bands and valleys, is 1.27 mₑ. At the edge's own wavevector, the next band of its spin lies 2.68 eV lower. Among the states within 0.1 eV of the edge, that vertical distance falls to about 2.56 eV.", "The magnetic cell is twice as large as the crystal's primitive cell. That folds the bands, so the next band can be the same one, brought from another wavevector.", "With a gap under 0.1 eV the masses are unsure, since a slight error in the levels could close it, or change a light mass greatly.", "The remaining notes are on the crystal's structure and ground state.", "The crystal's relaxation began in space group Fm-3m with 10 atoms in the primitive cell, and didn't keep that symmetry.", "Against the structure on which the magnetic orders were first compared, the lowest one's relaxation strains the crystal by up to 5.5% and shifts atoms by up to 0.11 Å.", "Calculated moments can open a gap as narrow as this crystal's in one that is really a metal, as r²SCAN's do in TaSe₂, though a real gap may also be wider."]}, "run_times": {"this_property": ["r²SCAN single point with band energies, 6 runs (20 atoms, 100 k-points, spin-polarised): from 6 s (bands at 25 k-points) to 69 s (bands at 320 k-points) on 16 vCPUs, summing to 2.9 min.", "BoltzTraP2, band interpolation and Boltzmann transport (20 atoms, 4 bands, 338 irreducible k-points): 6 s on 4 vCPUs (Intel Xeon).", "Together these used 46 vCPU-minutes."]}}